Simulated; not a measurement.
{"formula": "CsCuScCl5", "space_group": "C2/c", "property": "electric field gradients and quadrupole couplings", "method": {"name": "r²SCAN+rVV10", "program": "dft", "known_error": "In our tests on 74 crystals, 83 quadrupole couplings of various elements lay typically 10% from the measured ones, and within 25% four times in five, though small ones can be far off."}, "notes": ["The gradients are for atoms at rest. Vzz is the tensor's principal value of largest size. A coupling is the size of eQVzz/h, for the isotope's tabulated quadrupole moment Q (Stone, IAEA, INDC(NDS)-0833, 2021). A site's number counts its element's sites in the structure's order.", "The remaining notes are on the crystal's structure and ground state.", "r²SCAN binds monovalent Cu in halides too weakly against divalent Cu and the metal, by 0.3 to 0.5 eV for each Cu atom in our tests against measurement. So it makes the real CuCl, CuBr and CuI unstable, and halides with less Cu too stable.", "r²SCAN+rVV10 puts Cu's and Ag's filled d levels too high, so such a compound's gap is typically 1 to 2 eV too narrow, and can close."], "structure": {"cell": {"a": 8.573, "b": 11.494, "c": 9.466, "beta": 110.27}, "sites": [["Cs", "4e", 0, 0.3504, 0.25], ["Cu", "4e", 0, 0.6886, 0.25], ["Sc", "4a", 0, 0, 0], ["Cl", "4e", 0, 0.062, 0.25], ["Cl", "8f", 0.0968, 0.1982, 0.5966], ["Cl", "8f", 0.2088, 0.4194, 0.9322]], "relaxed_in": "r²SCAN+rVV10", "starting_structure": "a calculated one from the Alexandria database"}, "values": {"sites": {"Cs": {"Vzz_1e21_V_per_m2": 8.29, "asymmetry": 0.39, "isotope": "133Cs", "quadrupole_coupling_size_MHz": 0.688, "highest_NQR_line_MHz": 0.145}, "Cu": {"Vzz_1e21_V_per_m2": -1.04, "asymmetry": 0.23, "Vzz_axis": "at 52° to its shortest bond (to Cl)", "isotope": "63Cu", "quadrupole_coupling_size_MHz": 5.53, "highest_NQR_line_MHz": 2.79}, "Sc": {"Vzz_1e21_V_per_m2": -1.3, "asymmetry": 0.46, "isotope": "45Sc", "quadrupole_coupling_size_MHz": 6.93, "highest_NQR_line_MHz": 1.45}, "Cl1": {"Vzz_1e21_V_per_m2": 8.16, "asymmetry": 0.17, "isotope": "35Cl", "quadrupole_coupling_size_MHz": 16.1, "highest_NQR_line_MHz": 8.1}, "Cl2": {"Vzz_1e21_V_per_m2": 8.52, "asymmetry": 0.42, "isotope": "35Cl", "quadrupole_coupling_size_MHz": 16.8, "highest_NQR_line_MHz": 8.66}, "Cl3": {"Vzz_1e21_V_per_m2": 10.0, "asymmetry": 0.31, "isotope": "35Cl", "quadrupole_coupling_size_MHz": 19.8, "highest_NQR_line_MHz": 10.1}}}, "ground_state": {"method": "r²SCAN+rVV10", "program": "dft", "energy_above_hull_meV_per_atom": 69, "magnetic_order": "none"}, "notes_on_the_results": {"notes": ["By Löwdin's projections, Cu's d orbitals hold 9.86 electrons, and dxy + dx²−y² − (dxz + dyz)/2 − dz² is +0.01, with z along the axis of Vzz. These counts move charge from anions to cations, so they compare only between sites with like neighbours, and to about 0.03 electron. A positive imbalance makes Vzz more positive, but uneven p orbitals, which aren't counted, often outweigh it."]}, "run_times": {"this_property": ["r²SCAN+rVV10 single point with electric field gradients (16 atoms, 96 k-points): 11 s on 16 vCPUs (Intel Xeon).", "r²SCAN+rVV10 single point (16 atoms, 96 k-points): 20 s on 16 vCPUs (Intel Xeon).", "Together these used 8.3 vCPU-minutes."]}}